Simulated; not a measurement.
{"formula": "Ni5RhZn6", "space_group": "Cmmm", "property": "relaxed structure and formation energy", "method": {"name": "r²SCAN", "program": "dft", "known_error": "On alloys and other crystals with few anions or none in our tests, it missed measured formation enthalpies by 0.05 eV per atom and volumes by 1.5% on average. Its competing phases and elements may have used any of our builds. Put on one zero, their energies agreed within 0.13 meV per atom in nine of ten, but about one magnetic run in fifty ended in another state."}, "notes": ["A learned potential took the relaxation's first steps, and DFT finished it. No distortion of lower symmetry was looked for, except any that an order of spins or orbitals brings, so the crystal may be unstable against one.", "The hull is built from a list of measured and predicted phases of these elements, in the same method. Most of those were relaxed by a learned potential and then loosely by DFT, which in a few left the potential's cell as it was.", "In our tests the cohesive energies of 22 transition metals missed by 0.4 eV per atom on average, and a compound carries its elements' errors in proportion.", "The states at the Fermi level are averaged over about 0.1 eV.", "A label such as Ni1 counts that element's sites, in the structure's order.", "The formation energy is relative to ferromagnetic fcc Ni, fcc Rh and hcp Zn.", "Our list of phases has no other structure of this formula, so none was compared."], "values": {"formation_energy_eV_per_atom": -0.288, "energy_above_hull_meV_per_atom": 5, "cohesive_energy_eV_per_atom": 3.42, "band_gap_eV": 0.0, "states_at_fermi_level_per_eV_per_atom": 0.39, "unenhanced_sommerfeld_coefficient_mJ_per_K2_per_mol_of_atoms": 0.91, "density_g_per_cm3": 9.19, "volume_Å3_per_atom": 11.88, "magnetic_order": "none", "dimensions_of_bonding": 3, "is_polar": false, "nearest_neighbours_Å": {"Ni–Zn": 2.45, "Rh–Zn": 2.52}, "neighbours": {"Ni1": "8 Zn (4 at 2.46 and 4 at 2.51 Å), 4 Ni at 2.85 Å and 2 Rh at 2.93 Å", "Ni2": "8 Zn (2 at 2.45, 2 at 2.46 and 4 at 2.48 Å) and 4 Ni (2 at 2.84 and 2 at 2.85 Å)", "Ni3": "8 Zn (2 at 2.47, 4 at 2.50 and 2 at 2.53 Å), 2 Ni at 2.83 Å and 2 Rh at 2.85 Å", "Rh": "8 Zn (4 at 2.52 and 4 at 2.53 Å) and 6 Ni (4 at 2.85 and 2 at 2.93 Å)", "Zn1": "6 Ni (4 at 2.46 and 2 at 2.53 Å), 2 Rh at 2.52 Å and 5 Zn (1 at 2.83 and 4 at 2.87 Å)", "Zn2": "7 Ni at 2.45 to 2.51 Å, 1 Rh at 2.53 Å and 6 Zn at 2.80 to 2.98 Å"}, "lowest_mixture_of_other_formulas": [{"formula": "NiZn", "space_group": "P4/mmm", "share_of_atoms": 0.5, "formation_energy_eV_per_atom": -0.254, "structure_is_from": "the Materials Project"}, {"formula": "Ni2RhZn3", "space_group": "Cmmm", "share_of_atoms": 0.5, "formation_energy_eV_per_atom": -0.332, "structure_is_from": "Alexandria"}], "energy_above_that_mixture_meV_per_atom": 5}, "structure": {"cell": {"a": 4.023, "b": 12.074, "c": 5.868}, "sites": [["Ni", "2a", 0, 0, 0], ["Ni", "4i", 0, 0.3331, 0], ["Ni", "4j", 0, 0.3325, 0.5], ["Rh", "2d", 0, 0, 0.5], ["Zn", "4l", 0, 0.5, 0.2413], ["Zn", "8n", 0, 0.1696, 0.2463]], "relaxed_in": "r²SCAN", "before_relaxation": {"source": "a calculated one from the Alexandria database", "space_group": "Cmmm", "cell": {"a": 3.995, "b": 11.999, "c": 6.224}, "sites": [["Ni", "2a", 0, 0, 0], ["Ni", "4i", 0, 0.3326, 0], ["Ni", "4j", 0, 0.3317, 0.5], ["Rh", "2d", 0, 0, 0.5], ["Zn", "4l", 0, 0.5, 0.2418], ["Zn", "8n", 0, 0.1689, 0.2468]]}}, "notes_on_the_results": {"notes": ["No lower state came from starting with parallel spins."]}, "run_times": {"relaxation_and_ground_state": ["The learned potential PET-OMat, first guess at the structure, which DFT may not use (12 atoms): 8 s on 4 vCPUs (Intel Xeon).", "r²SCAN single point, 5 runs (12 atoms): from 13 s (216 k-points, light settings) to 33 s (576 k-points) on 4 vCPUs (AMD EPYC), summing to 2.0 min.", "r²SCAN relaxation, 2 runs (12 atoms): 12 s (270 k-points, 7 steps) and 17 s (576 k-points, 5 steps) on 16 vCPUs (AMD EPYC).", "r²SCAN single point with band energies (12 atoms, 320 k-points, bands at 261 k-points): 17 s on 16 vCPUs (AMD EPYC).", "Together these used 21 vCPU-minutes."]}}